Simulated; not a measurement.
{"formula": "Rb2Mg5As4", "space_group": "Cmcm", "property": "point defect", "of": {"defect": "As vacancy", "site": ["As", "8f", 0, 0.2726, 0.0964]}, "method": {"name": "HSE06 supercell at one k-point, with the atoms held where r²SCAN+rVV10 left them after a search in PBEsol, and corrected for its size", "program": "VASP 6.6.1, with our DFT code for the band gap and the permittivities, and pydefect 0.10.1 for the correction", "known_error": "Seven anion vacancies' levels were 0.5 eV from measured ones on average."}, "notes": ["Charges from +3 to −3 were calculated, in a supercell of 66 atoms whose images lie 12.2 Å apart. There, at one mean-value k-point, away from Γ, VASP relaxed 20 defect structures with PBEsol, and then, with r²SCAN+rVV10, the best at each charge that the defect held. A relaxation stops, often at its first step in the second functional, once it is predicted to gain under 4 meV more in the first or 8 meV in the second, and that gain is counted. One that runs out of steps may have up to 50 meV left. The size correction (after Kumagai and Oba) uses a static permittivity of 11.1 to 12.8 by axis. Of two sites it is on the one that is lowest at a charge of +3, by 0.05 eV in PBEsol. Its other charges were started only there, and on another site its levels may differ.", "The remaining notes are on the crystal's structure and ground state.", "The gap in r²SCAN+rVV10 is typically 20 to 30% too narrow, by our tests."], "caution": "Some of these results are doubtful; see the notes after them.", "structure": {"cell": {"a": 12.218, "b": 7.332, "c": 12.309}, "sites": [["Rb", "8e", 0.2123, 0, 0], ["Mg", "4c", 0, 0.0061, 0.25], ["Mg", "8f", 0, 0.3588, 0.6093], ["Mg", "8g", 0.1441, 0.3741, 0.25], ["As", "8f", 0, 0.2726, 0.0964], ["As", "8g", 0.1567, 0.7452, 0.25]], "relaxed_in": "r²SCAN+rVV10", "starting_structure": "a guess, made by putting other elements into another crystal's structure, and relaxing or resizing it with learned potentials"}, "values": {"host_band_gap_eV": 2.1, "stable_charges": [3, 2, 1, 0], "transition_levels": [{"charges": "+3/+2", "above_valence_band_eV": 0.01, "below_conduction_band_eV": 2.09}, {"charges": "+2/+1", "above_valence_band_eV": 0.4, "below_conduction_band_eV": 1.7}, {"charges": "+1/0", "above_valence_band_eV": 1.81, "below_conduction_band_eV": 0.29}]}, "ground_state": {"method": "r²SCAN+rVV10", "program": "our DFT code", "energy_above_hull_meV_per_atom": 0, "magnetic_order": "none"}, "notes_on_the_results": {"notes": ["VASP then ran HSE06 on five of the defect's structures and on the perfect cell, with the atoms held. Those are the states that were stable in r²SCAN or might become so, and the hybrid hasn't tested any other charge. The valence-band top is the perfect cell's highest level, moved by r²SCAN's step from its k-point to the true top, and the gap of 2.1 eV is HSE06's by our DFT code.", "As the Fermi level rises through the gap, the defect's charge goes from +3 to +2, then +1, then 0. (+3/+2) lies 0.01 eV above the valence-band top and 2.09 eV below the conduction-band bottom. (+2/+1) lies 0.40 eV above the valence-band top and 1.70 eV below the conduction-band bottom. (+1/0) lies 1.81 eV above the valence-band top and 0.29 eV below the conduction-band bottom. No negative state was found to be stable in the gap (though the crossing (0/−1) lies only 0.26 eV inside the conduction band).", "Counting from the valence-band top, the study from r²SCAN+rVV10's energies, in the same gap, has (+2/+1) at 0.41 eV; (+1/0) at 1.74 eV.", "At a charge of +3, its 5 nearest Mg (at first 2.61 to 2.72 Å away) move about 0.4 Å outwards. At a charge of +2, with one unpaired electron and 57% of the atoms' spin on four As, two Mg and two Rb, its 5 nearest Mg (at first 2.61 to 2.72 Å away) move by 0.1 to 0.3 Å outwards. At a charge of +1, its 5 nearest Mg (at first 2.61 to 2.72 Å away) move by up to 0.2 Å outwards and 0.1 Å inwards. At a charge of 0, with one unpaired electron and 39% of the atoms' spin on two Mg and one As, its 5 nearest Mg (at first 2.61 to 2.72 Å away) move by up to 0.1 Å outwards and 0.1 Å inwards.", "That near the valence-band top, and at so high a charge, (+3/+2) may not lie in the gap at all, given the error of the correction for the cell's size."]}, "run_times": {"this_property": ["Our DFT code, r²SCAN single point (22 atoms, 16 k-points): 16 s on 4 vCPUs (Intel Xeon).", "Our DFT code, r²SCAN single point (22 atoms, 81 k-points): 9 s on 16 vCPUs (AMD EPYC).", "Our DFT code, r²SCAN single point with band energies, 2 runs (22 atoms, 16 k-points): 6 s (bands at 17 k-points) and 18 s (bands at 43 k-points) on 16 vCPUs.", "Our DFT code, r²SCAN single point with band energies, 2 runs (22 atoms): 28 s (16 k-points, bands at 8 k-points) and 37 s (32 k-points, bands at 4 k-points) on 4 vCPUs (Intel Xeon).", "Our DFT code, HSE06 single point with band energies (22 atoms, 24 k-points, bands at 1 k-point): 1.9 min on 32 vCPUs (Intel Xeon).", "Our DFT code, r²SCAN DFPT Γ-point phonons, permittivity and Born charges with their ground state (22 atoms, 32 k-points, further k-points of its own for the field's response): 2.5 min on 16 vCPUs (AMD EPYC).", "pydefect, finite-size charge corrections, 29 runs: 2 to 3 s each on 4 vCPUs, summing to 61 s.", "Its runs, timed or not, include those on the perfect crystal, and the semilocal search for the defect's structures."]}}